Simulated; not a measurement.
{"material": "amorphous Ba₃₄Zr₈Te₅₈ oxide", "nominal_atomic_percent": {"Ba": 12.78, "O": 62.41, "Te": 21.8, "Zr": 3.01}, "how_its_cells_were_made": "The learned potential PET-MAD-S 1.6 cooled 6 melts of about 101 atoms (starting temperature 3400 to 3800 K) at 74 to 84 K/ps, with its pressure corrected to DFT's, to 45% of their starting temperature, and then to 300 K in a few ps. VASP, in r²SCAN+rVV10 without spin, then relaxed each glass's atoms and volume at 0 K. Springs kept the hot anions from pairing. So fast a quench leaves more disorder than a real glass has, and the composition may really crystallise or unmix.", "cell": "Number 2 of 6. One cell's values scatter about the glass's.", "atoms_in_the_cell": {"Ba": 13, "O": 63, "Te": 22, "Zr": 3}, "structure": {"method": "A learned potential's quench, last relaxed in r²SCAN+rVV10 by our DFT code.", "cubic_cell_side_angstrom": 12.094, "positions_angstrom": {"Ba": [[9.3, 5.71, 0.32], [4.75, 4.35, 5.42], [8.97, 5.14, 4.4], [11.57, 8.38, 8.39], [10.93, 0.1, 8.55], [3.08, 5.46, 0.86], [11.36, 4.1, 9.44], [2.91, 10.33, 9.51], [6.13, 7.89, 3.46], [3.3, 2.67, 8.92], [7.82, 2.71, 7.57], [10.19, 1.67, 2.33], [10.87, 7.99, 4.98]], "O": [[1.78, 7.82, 9.87], [7.46, 0.82, 2.18], [8.94, 4.9, 8.82], [6.16, 0.4, 9.04], [1.21, 6.93, 6.64], [0.59, 2.84, 2.78], [3.41, 9.08, 6.68], [0.71, 11.8, 4.13], [8.77, 7.75, 3.42], [1.04, 9.43, 5.19], [11.07, 6.81, 10.54], [11.98, 11.84, 1.59], [2.09, 3.07, 5.28], [10.67, 0.55, 11.44], [0.36, 0.52, 6.54], [2.39, 5.66, 4.78], [3.5, 8.69, 3.34], [10.2, 0.29, 4.97], [10.71, 2.46, 7.29], [11.83, 5.19, 4.82], [10.19, 10.05, 6.67], [7.62, 3.7, 11.24], [10.02, 10.18, 10.03], [8.93, 10.91, 0.61], [3.8, 3.04, 11.65], [0.99, 10.41, 7.76], [8.34, 3.69, 2.12], [9.54, 2.77, 4.85], [2.78, 8.35, 0.59], [5.76, 4.15, 9.09], [5.17, 11.85, 2.49], [1.76, 5.02, 9.7], [8.36, 0.05, 7.06], [0.86, 7.38, 3.51], [6.63, 10.6, 11.14], [3.42, 0.25, 7.71], [5.42, 6.66, 1.04], [5.29, 2.18, 7.02], [0.73, 1.84, 9.83], [4.58, 0.6, 4.93], [2.88, 0.48, 11.24], [10.22, 3.22, 11.86], [5.24, 9.56, 1.14], [6.23, 2.43, 3.87], [7.43, 10.13, 2.58], [7.34, 5.34, 6.53], [9.21, 1.99, 9.56], [3.02, 4.73, 7.27], [6.34, 5.05, 3.34], [4.15, 6.13, 10.58], [10.73, 5.67, 2.53], [9.75, 6.79, 6.97], [10.59, 10.02, 3.2], [7.72, 8.07, 0.62], [6.28, 9.23, 5.86], [4.47, 7.12, 5.43], [5.42, 9.79, 8.74], [0.64, 11.28, 10.74], [10.56, 8.09, 0.87], [6.95, 6.29, 10.8], [5.59, 0.82, 12.08], [3.42, 3.52, 2.77], [0.59, 6.15, 0.57]], "Te": [[0.41, 5.54, 3.05], [5.08, 0.33, 6.85], [1.54, 11.17, 6.1], [2.86, 6.42, 9.16], [6.5, 3.54, 2.27], [6.06, 7.82, 11.84], [0.79, 0.92, 11.44], [6.92, 10.81, 9.29], [8.19, 6.32, 7.9], [5.88, 4.66, 10.84], [6.29, 0.45, 3.81], [1.38, 4.95, 6.26], [3.4, 9.65, 1.71], [0.31, 10.53, 2.84], [2.2, 2.29, 3.54], [10.6, 10.71, 11.72], [0.02, 7.69, 11.83], [3.93, 1.44, 0.49], [8.98, 11.08, 5.69], [8.78, 2.15, 11.33], [5.11, 8.26, 6.91], [11.15, 2.0, 5.55]], "Zr": [[6.77, 11.28, 1.02], [9.05, 9.06, 2.04], [2.42, 7.79, 5.06]]}}, "density": {"method": "The volume that VASP's r²SCAN+rVV10 gave after the learned potential's quench.", "known_error": "It was 4% from the measured density (root mean square) in 45 oxide glasses and dense films.", "g_per_cm3": 5.51}, "thermal_conductivity": {"method": "Calculated by the harmonic theory of Allen and Feldman, in r²SCAN+rVV10 without spin, by our plane-wave PAW DFT code. That relaxed the cell's atoms again at its volume, to 0.003 eV/Å, and found its force constants by perturbation theory, at 500 eV and Γ. They were interpolated to 4×4×4 wavevectors, with the long-ranged forces of the Born charges. A mode's diffusivity sums its couplings to the others by the heat flux, and we gave that sum's delta function a Gaussian's standard deviation of 0.76 meV, which is four spacings of the lower half of the modes. The modes have Bose–Einstein statistics, and the structure is frozen at every temperature. Anharmonicity, the long free paths of sound waves, any electrons' heat and a film's interfaces are left out.", "known_error": "It usually reads low, and it failed its check on films. For about 55 bulk oxide glasses at room temperature, it gave a median 0.8 of the measured value, and 0.65 to 1.1 for eight in ten. About a quarter of those were measured as diffusivities, which we multiplied by our own heat capacities. For 19 oxide and nitride films the median was 0.8 too, but that range was 0.5 to 1.6, and it predicted the changes between one laboratory's films no better than assuming none. In–Zn and In–Ga–Zn oxides read 0.45 to 0.75, and no oxide of Hf or Zr could be checked. Other temperatures are nearly unchecked, and the cold values can be much lower still, as Si₃N₄'s was at 100 K.", "at_300_k_w_per_m_k": 0.442, "along_x_y_and_z_at_300_k_w_per_m_k": [0.463, 0.41, 0.453], "by_temperature_w_per_m_k": {"100 K": 0.29, "150 K": 0.352, "200 K": 0.393, "250 K": 0.421, "300 K": 0.442, "400 K": 0.467, "500 K": 0.482, "600 K": 0.49}}, "dielectric_response": {"method": "Perturbation theory in r²SCAN+rVV10 by our DFT code, on a shifted 2×2×2 mesh, with the ions' part from the harmonic modes at Γ. One soft mode can dominate that part in a cell.", "known_error": "These weren't themselves checked against measurements. In 356 oxide cells both constants were a median 2% above those of a method in VASP, whose static constant erred by about 25% against measured oxides. That one was 1.6 to 1.8 times too high for five of nine films with much La or Zr, and only 0.4 to 0.6 of the four highest measured constants, those of Nb₂O₅, SrTa₂O₆, LaLuO₃ and a bismuth borate.", "electronic_dielectric_constant": 3.96, "static_dielectric_constant": 16.4, "mean_born_charges_e": {"Ba": 2.83, "O": -2.08, "Te": 3.57, "Zr": 5.29}}, "run_times": ["r²SCAN+rVV10 relaxation, perturbation theory with a field and Allen–Feldman sums in our DFT code (101 atoms): 844 s on 16 vCPUs (AMD EPYC)."]}